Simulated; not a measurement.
{"formula": "Ba2V2Te2O11", "space_group": "P2_1/m", "property": "an insulator's quasiparticle gap, as photoemission measures it", "method": {"name": "G₀W₀, starting from the crystal as relaxed in r²SCAN", "program": "dft", "settings": {"start": "PBE"}, "as_run": ["G₀W₀ from PBE, by the DFT code, on the structure that r²SCAN relaxed in the DFT code, with the screening's full dependence on frequency and without spin–orbit coupling or phonons."], "by_quantity": ["band gap, least direct gap: G₀W₀ from PBE"], "in_general": "One step of many-body perturbation theory corrects a starting functional's band edges for screened exchange and correlation. Excitons, phonons and spin–orbit coupling, which usually lower absorption edges, are left out. Started from r²SCAN it averaged 0.1 eV above 24 simple solids' measured gaps, and started from HSE06 0.3, scattering by 0.2. Those tests extrapolated the basis, where this calculation takes the DFT code's correction for it, and their errors needn't hold where compact d or f levels form a band edge. The DFT code calculates the quasiparticle levels. Our own scripts extrapolate them in k-points, apply the DFT code's correction for the incomplete basis, interpolate the corrections onto the crystal's denser bands, and for heavy atoms may estimate spin–orbit coupling from its effect in r²SCAN.", "caveats": ["One step of GW depends on its start. From PBE it usually leaves gaps too narrow, most with shallow filled d levels, or where it more than doubles PBE's gap."]}, "notes": ["G₀W₀ from PBE, by the DFT code, on the structure that r²SCAN relaxed in the DFT code, with the screening's full dependence on frequency and without spin–orbit coupling or phonons."], "caution": "Some of these results are doubtful; see the notes after them.", "values": {"band_gap_by_G₀W₀_from_PBE_in_eV": 5.16, "least_direct_gap_by_G₀W₀_from_PBE_in_eV": 5.16, "excess_of_the_least_direct_gap_over_the_band_gap_by_G₀W₀_from_PBE_in_eV": 0}, "structure": {"cell": {"a": 7.525, "b": 7.684, "c": 9.629, "beta": 93.81}, "sites": [["Ba", "2e", 0.1313, 0.25, 0.3556], ["Ba", "2e", 0.8662, 0.25, 0.9275], ["V", "2e", 0.3887, 0.25, 0.0754], ["V", "2e", 0.6854, 0.25, 0.5131], ["Te", "4f", 0.289, 0.0359, 0.7382], ["O", "2e", 0.1959, 0.25, 0.6464], ["O", "2e", 0.3385, 0.25, 0.8896], ["O", "2e", 0.4846, 0.25, 0.4346], ["O", "2e", 0.6145, 0.25, 0.1175], ["O", "2e", 0.6787, 0.25, 0.6832], ["O", "4f", 0.082, 0.5195, 0.8195], ["O", "4f", 0.1949, 0.5676, 0.5507], ["O", "4f", 0.2957, 0.0751, 0.1422]], "relaxed_in": "r²SCAN", "starting_structure": "a measured one from the Crystallography Open Database"}, "notes_on_the_results": {"notes": ["Band gap by G₀W₀: 5.16 eV, direct, at the zone-boundary point k = (0.5, 0, −0.5). Other k-points, in another valley or along a flat band, lie so near an edge in energy that whether the gap is direct is too close to tell. Taken at face value, the valence band is 0.02 eV lower at the zone-boundary point k = (0.5, 0, 0) than at the zone-boundary point k = (0.5, 0, −0.5), and the conduction band is 0.04 eV higher at the zone-boundary point k = (0, 0, 0.5) than at the zone-boundary point k = (0.5, 0, −0.5). In r²SCAN the valence-band top is at the zone-boundary point k = (0.5, 0, 0), where G₀W₀'s band is too near its own top to tell which is higher. Here k is in the reciprocal axes of the conventional cell.", "In PBE, G₀W₀'s two edge states lie 3.28 eV apart. The quasiparticles' weights Z are 0.75 at the top and 0.74 at the bottom.", "Convergence: 12 k-points, with the screening and the empty bands cut off at 100 eV, give an unconverged 5.41 eV between the final edge states. Extrapolating the mesh, from 4 and 12 points, changes that by −0.01 eV. The DFT code's own correction for the incomplete basis, taken from two further runs on that finer mesh, one without it and one with it and with the program's own choice of bands and screening cutoff, changes those states' separation by −0.25 eV. An edge lies between the mesh's points, where the correction is interpolated. The numerical error is about ±0.25 eV, mostly from the basis. That error's share from the basis isn't measured for this crystal, but is taken as 40% of the correction, and at least 0.25 eV.", "The compact d levels of V converge very slowly with the basis in GW, so where they form a band edge, the gap rests on the DFT code's correction for that basis, and may be off by a few tenths of an eV. But its accuracy isn't established for V, where the error may be larger. Spin–orbit coupling changes r²SCAN's gap by under 0.02 eV."], "on_the_method": {"caveats": ["The compact d levels of V converge very slowly with the basis in GW, so where they form a band edge, the gap rests on the DFT code's correction for that basis, and may be off by a few tenths of an eV. But its accuracy isn't established for V, where the error may be larger.", "An edge lies between the mesh's points, where the correction is interpolated. The numerical error is about ±0.25 eV, mostly from the basis. That error's share from the basis isn't measured for this crystal, but is taken as 40% of the correction, and at least 0.25 eV."], "uncertainty_of_the_calculation": {"band gap": "0.25 eV"}}}, "run_times": {"this_calculation": ["G₀W₀@PBE quasiparticle energies with their ground state (34 atoms, 4 k-points, 1,405 bands, 100 eV screening cutoff): 16 min on 16 vCPUs (Intel Xeon).", "G₀W₀@PBE quasiparticle energies with their ground state (34 atoms, 12 k-points, 1,405 bands, 100 eV screening cutoff): 9.7 min on 60 vCPUs (AMD EPYC).", "G₀W₀@PBE quasiparticle energies without the basis correction, with their ground state (34 atoms, 12 k-points, 1,405 bands, 100 eV screening cutoff): 4.3 min on 16 vCPUs (Intel Xeon).", "G₀W₀@PBE quasiparticle energies with the basis correction, with their ground state (34 atoms, 12 k-points, 874 bands, 101 eV screening cutoff): 1.8 min on 16 vCPUs (Intel Xeon).", "r²SCAN single point with band energies (34 atoms, 3×3×3 k-mesh, bands at 3 k-points): 7 s on 16 vCPUs (AMD EPYC).", "r²SCAN+SOC single point with band energies (34 atoms, 3×3×3 k-mesh, with a search for the band edges over many further k-points): 32 s on 16 vCPUs (AMD EPYC).", "Together these used 16 vCPU-hours."]}}